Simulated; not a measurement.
{"formula": "Sc4O4S3", "space_group": "Amm2", "property": "surface energy and band edges", "of": {"face": "(1 0 2)", "terminations": ["half a plane of S, with O at 0.35 Å beneath it as cut", "half a plane of S, with O at 0.63 Å beneath it as cut"]}, "method": {"name": "r²SCAN on a slab, with HSE06 for the band edges that are marked so", "program": "dft", "known_error": "We haven't tested such a face's values against measurement."}, "notes": ["The surface stress is rough: in our test on one face of a metal, it went from 0.8 to 1.9 N/m with the mesh and the thickness.", "The cut leaves half of one plane on each side, and a face that ends in a whole plane can have very different values.", "The cut breaks 17.7 Sc–S (2.76 to 3.02 Å), 5.9 Sc–O (2.09 to 2.11 Å) and 1.5 S–S (2.12 Å) bonds per nm², for the two new faces together.", "The slab's two sides differ, so its energy and stress are their means, and any pair of numbers is in the order of the terminations.", "The slab is bare and stoichiometric. A learned potential (PET-OMat) chose its cut and starting positions, from which r²SCAN relaxed it, with its middle held. A reconstruction may have been missed.", "The remaining notes are on the crystal's structure and ground state.", "The gap in r²SCAN is typically 20 to 30% too narrow, by our tests."], "caution": "Some of these results are doubtful; see the notes after them.", "values": {"mean_surface_energy_J_per_m2": 1.05, "ionisation_energy_eV": null, "electron_affinity_eV": null, "mean_tensile_surface_stress_averaged_over_directions_N_per_m": 1.8, "outer_atoms_move_out_from_slab_middle_A": [{"S": 0.51}, {"S": 0.13}]}, "structure": {"cell": {"a": 7.825, "b": 3.513, "c": 11.323}, "sites": [["Sc", "2a", 0, 0, 0], ["Sc", "2b", 0.5, 0, 0.0134], ["Sc", "4c", 0.2381, 0, 0.677], ["O", "2a", 0, 0, 0.5928], ["O", "2b", 0.5, 0, 0.6139], ["O", "4c", 0.2459, 0, 0.0767], ["S", "2a", 0, 0, 0.3191], ["S", "4c", 0.3642, 0, 0.3436]], "relaxed_in": "r²SCAN", "starting_structure": "a calculated one from the Alexandria database", "slab": {"atoms": 110, "thickness_A": 22.9, "surface_cell": {"a": 7.03, "b": 9.82, "gamma": 79.7}}}, "ground_state": {"method": "r²SCAN", "program": "dft", "energy_above_hull_meV_per_atom": 52, "magnetic_order": "none"}, "notes_on_the_results": {"notes": ["Once relaxed, the slab seems to have an electric field inside, which tilts its levels from one face to the other. So its levels are unreliable, and aren't given as values.", "Relaxing moves S atoms by up to 1.1 Å, so the values are of a face that has rearranged, and may no longer end as it was cut.", "The slab has no gap, because its faces have states of their own or charge passes between them. Moments or a larger reconstruction could open a gap and lower the energy.", "The surface stress isn't converged with thickness: a thinner slab gives 1.3 N/m.", "Another cut of this face, which the learned potential puts about as low or lower, wasn't calculated to the end or failed a check."]}, "run_times": {"this_property": ["The learned potential PET-OMat, first guess at the structure, which DFT may not use (11 atoms): 7 s on 4 vCPUs (Intel Xeon).", "The learned potential PET-OMat, screening and relaxations of candidate slabs, 4 runs (at most 128 atoms): from 1.8 min (1 face) to 6.1 min (13 faces) on 16 vCPUs, summing to 12 min.", "r²SCAN single point, 22 runs: from 9 s (22 atoms, 96 k-points) to 9.2 min (110 atoms, 48 k-points, cell with vacuum) on 16 vCPUs, summing to 40 min.", "r²SCAN single point, 11 runs: from 12 s (11 atoms, 144 k-points) to 1.7 min (44 atoms, 12 k-points, cell with vacuum) on 4 vCPUs (Intel Xeon), summing to 6.5 min.", "r²SCAN relaxation in a fixed cell, 7 runs (cell with vacuum): from 24 s (44 atoms, 10 k-points, 7 steps) to 4.0 min (110 atoms, 12 k-points, 8 steps) on 16 vCPUs, summing to 11 min.", "r²SCAN single point with band energies, 2 runs (66 atoms, 12 k-points, bands at 23 k-points, cell with vacuum): 49 to 53 s each on 16 vCPUs (AMD EPYC).", "r²SCAN single point with band energies, 2 runs (11 atoms, bands at 1 k-point): 8 s (81 k-points) and 8 s (48 k-points) on 4 vCPUs (Intel Xeon).", "HSE06 single point with band energies (11 atoms, 81 k-points, bands at 7 k-points): 17 s on 16 vCPUs (AMD EPYC).", "HSE06 single point, 3 runs (cell with vacuum): from 65 s (44 atoms, 8 k-points) to 3.7 min (66 atoms, 9 k-points) on 16 vCPUs, summing to 6.0 min.", "Together these used 19 vCPU-hours.", "These runs were for 8 cuts of its faces together."]}}